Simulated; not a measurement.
{"formula": "Na2CaHgF8", "space_group": "P2/m", "property": "relaxed structure and formation energy", "method": {"name": "r²SCAN", "program": "dft", "known_error": "On oxides and halides in our tests, it missed measured formation enthalpies by 0.07 eV per atom and volumes by 1% on average. Its competing phases and elements may have used any of our builds. Put on one zero, their energies agreed within 0.13 meV per atom in nine of ten, but about one magnetic run in fifty ended in another state."}, "notes": ["A learned potential took the relaxation's first steps, and DFT finished it. No distortion of lower symmetry was looked for, except any that an order of spins or orbitals brings, so the crystal may be unstable against one.", "The values with spin–orbit coupling rest on a further run, with no atom moved and the spins started along c. All the others leave it out.", "The hull is built from a list of measured and predicted phases of these elements, in the same method. Most of those were relaxed by a learned potential and then loosely by DFT, which in a few left the potential's cell as it was.", "A label such as F1 counts that element's sites, in the structure's order.", "The formation energy is relative to bcc Na, fcc Ca, solid Hg and F₂ molecules.", "Our list of phases has no other structure of this formula, so none was compared.", "Its gap is called direct or indirect in the zone of the magnetic cell, which is twice as large as the crystal's primitive cell and folds its bands.", "r²SCAN can choose the wrong magnetic order, or give one to a crystal that really has none."], "caution": "Some of these results are doubtful; see the notes after them.", "structure": {"cell": {"a": 3.906, "b": 7.488, "c": 5.449, "beta": 94.89}, "sites": [["Na", "2i", 0, 0.2423, 0], ["Ca", "1g", 0.5, 0, 0.5], ["Hg", "1h", 0.5, 0.5, 0.5], ["F", "2m", -0.0071, 0, 0.2578], ["F", "2n", 0.054, 0.5, 0.2616], ["F", "4o", 0.4553, 0.2699, 0.7324]], "relaxed_in": "r²SCAN", "before_relaxation": {"source": "a calculated one from the Alexandria database", "space_group": "P2/m", "cell": {"a": 4.033, "b": 7.65, "c": 5.469, "beta": 94.41}, "sites": [["Na", "2i", 0, 0.2483, 0], ["Ca", "1g", 0.5, 0, 0.5], ["Hg", "1h", 0.5, 0.5, 0.5], ["F", "2m", 0.0003, 0, 0.2599], ["F", "2n", 0.0577, 0.5, 0.2607], ["F", "4o", 0.4587, 0.263, 0.7367]]}}, "values": {"formation_energy_eV_per_atom": -2.458, "energy_above_hull_meV_per_atom": 53, "cohesive_energy_eV_per_atom": 3.44, "band_gap_eV": 0.09, "gap_is_direct": false, "least_direct_gap_eV": 0.18, "density_g_per_cm3": 4.59, "volume_Å3_per_atom": 13.23, "magnetic_order": "antiferromagnetic", "kind_of_order_is_decided_in_this_method": false, "net_moment_μB_per_formula_unit": 0.0, "formation_energy_with_spin_orbit_eV_per_atom": -2.466, "band_gap_with_spin_orbit_eV": 0.1, "dimensions_of_bonding": 3, "is_polar": false, "nearest_neighbours_Å": {"Hg–F": 2.08, "Ca–F": 2.28, "Na–F": 2.3}, "neighbours": {"Na": "8 F (2 at 2.30, 4 at 2.40 and 2 at 2.48 Å) [NaF₈ cube]", "Ca": "8 F (2 at 2.28, 4 at 2.40 and 2 at 2.43 Å) [CaF₈ cube]", "Hg": "8 F (2 at 2.08, 4 at 2.15 and 2 at 2.62 Å)", "F1": "2 Ca at 2.28 and 2.43 Å and 2 Na at 2.30 Å", "F2": "2 Hg at 2.08 and 2.62 Å and 2 Na at 2.40 Å", "F3": "1 Hg at 2.15 Å, 1 Ca at 2.40 Å and 2 Na at 2.40 and 2.48 Å"}, "shortest_distances_of_other_pairs_Å": {"Na–Na": 3.63, "Na–Ca": 3.69, "Ca–Hg": 3.74, "Na–Hg": 3.75, "Ca–Ca": 3.91, "Hg–Hg": 3.91}, "lowest_mixture_of_other_formulas": [{"formula": "NaHgF4", "space_group": "I4/mcm", "share_of_atoms": 0.5, "formation_energy_eV_per_atom": -1.907, "structure_is_by_analogy": true}, {"formula": "CaF2", "space_group": "Fm-3m", "share_of_atoms": 0.25, "formation_energy_eV_per_atom": -4.245, "structure_is_from": "the Materials Project"}, {"formula": "NaF", "space_group": "Fm-3m", "share_of_atoms": 0.167, "formation_energy_eV_per_atom": -2.951, "structure_is_from": "the Materials Project"}, {"formula": "F2", "space_group": "C2/c", "share_of_atoms": 0.083, "formation_energy_eV_per_atom": -0.048, "structure_is_from": "the Materials Project"}], "energy_above_that_mixture_meV_per_atom": 53}, "notes_on_the_results": {"notes": ["Through its 8 F, Na shares edges with 4 Na, 4 Ca and 4 Hg. Through its 8 F, Ca shares edges with 8 Na, 2 Ca and 2 Hg. Through its 8 F, Hg shares edges with 8 Na, 2 Ca and 2 Hg.", "The magnetic order is undecided, since the lowest states are too close to rank with confidence.", "Spin–orbit coupling changes the gap by at most a third, and on average narrows the direct gaps by under a third of the least one, so the bands are taken not to be inverted by it.", "In r²SCAN, a gap as narrow as this crystal's is often half the real one, or less."]}, "run_times": {"relaxation_and_ground_state": ["The learned potential PET-MAD, first guess at the structure, which DFT may not use (12 atoms): 15 s on 4 vCPUs (AMD EPYC).", "r²SCAN single point, 2 runs (12 atoms): 13 s (180 k-points, light settings) and 15 s (60 k-points, spin-polarised) on 4 vCPUs (Intel Xeon).", "r²SCAN single point, 18 runs (spin-polarised): from 8 s (12 atoms, 180 k-points, light settings) to 41 s (48 atoms, 60 k-points, light settings) on 16 vCPUs (Intel Xeon), summing to 5.5 min.", "r²SCAN relaxation, 2 runs (spin-polarised): 33 s (12 atoms, 240 k-points, 7 steps) and 75 s (24 atoms, 300 k-points, 5 steps) on 16 vCPUs (Intel Xeon).", "r²SCAN single point with band energies, 3 runs (24 atoms, spin-polarised): from 24 s (84 k-points, bands at 15 k-points) to 80 s (300 k-points, bands at 221 k-points) on 16 vCPUs (Intel Xeon), summing to 2.7 min.", "r²SCAN+SOC single point with band energies, 2 runs (24 atoms, 84 k-points): 86 s (bands at 15 k-points) and 1.9 min (with a search for the band edges over many further k-points) on 16 vCPUs (Intel Xeon).", "Together these used 3.6 vCPU-hours."]}}